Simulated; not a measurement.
{"formula": "CaCO3", "space_group": "R-3c", "property": "lattice thermal conductivity", "of": {"temperature_K": 600}, "method": {"name": "the phonons' Boltzmann equation with three-phonon, four-phonon and isotope scattering, and wave-like tunnelling between branches, on forces from r²SCAN", "program": "The DFT code, phono3py 4.13 and FourPhonon 1.3, with our own scripts for the force constants", "known_error": "In our tests near 300 K, some in PBEsol, crystals that were too anharmonic for this method or had imaginary modes came out at 0.3 to 4 times the measured value."}, "notes": ["Wavevectors q are in the reciprocal axes of the conventional cell.", "The remaining notes are on the crystal's structure and ground state.", "The gap in r²SCAN is typically 20 to 30% too narrow, by our tests."], "caution": "Some of these results are doubtful; see the notes after them.", "values": {"conductivity_W_per_m_K": null}, "structure": {"cell": {"a": 5.004, "c": 16.967}, "sites": [["Ca", "6b", 0, 0, 0], ["C", "6a", 0, 0, 0.25], ["O", "18e", 0.2571, 0, 0.25]], "relaxed_in": "r²SCAN", "starting_structure": "a measured one from the Crystallography Open Database"}, "measured": ["The measured thermal conductivity of the lattice is 3.63 W/(m K), along c, in the direction of greatest conductivity, at 303 K, on a single crystal (quoted by Diment and Pratt, U.S. Geological Survey Open-File Report 88-690, 1988).", "The measured thermal conductivity of the lattice is 3.16 W/(m K), in the basal plane, in the direction of least conductivity, at 303 K, on a single crystal (quoted by Diment and Pratt, U.S. Geological Survey Open-File Report 88-690, 1988).", "Defects scatter too, so a real sample's value tends to lie below a perfect crystal's."], "ground_state": {"method": "r²SCAN", "program": "dft", "energy_above_hull_meV_per_atom": 0, "magnetic_order": "none"}, "notes_on_the_results": {"notes": ["The conductivity isn't settled, since the calculation gives its phonons a mean width of 15.0% of their frequencies, counting none as over 100%, which is too wide for the method, whose limit is 8%. That width may be the method's error, since the crystal has stiff bonds, with phonons up to 1556 cm⁻¹, and where such bonds swing, as in a molecular ion, this method can overstate four-phonon scattering. Without four-phonon scattering, whose calculated rates are unsure once they are so high, the mean width would be 4.0%. The fitted force constants give no imaginary phonon.", "The solution itself came to 1.56 W/(m K), as a mean over directions. That and the figures below may be far off, and count as no values. In our tests, crystals that were too anharmonic mostly came out at 0.4 to 0.9 times their measured conductivities, but CuI at 4 times. The force constants were fitted to the forces in 96 randomly displaced supercells, with Born charges found by perturbation theory with r²SCAN.", "By direction, the solution came to 1.63 W/(m K) in the plane of a and b, and 1.43 along c.", "The heat capacity is 2.80 MJ/(m³ K). In displacements as large as classical thermal motion's, the cubic forces are 19% of the harmonic ones. The strongest bonds set that figure, which says little of a loosely held atom. Over all the modes, most of which carry little heat, the phonons' widths are on average 15.0% of their frequencies, and would be 4.0% without four-phonon scattering. Four-phonon collisions make 54% of the scattering of those that carry the heat.", "Half of the heat is carried by phonons below 105 cm⁻¹, and nine tenths below 300, in a spectrum that reaches 1556 and whose widest gap runs from 1096 to 1409. Half is carried by free paths of over 0.97 nm, in modes that hold 2.9% of the heat capacity. Half is carried by phonons that are faster than 3.2 km/s, and half by those that live longer than 0.32 ps. These medians follow whichever modes still carry the heat, so more scattering can raise them.", "By frequency, in steps of 50 cm⁻¹ from zero, the shares of the heat are 24, 24, 15, 11, 11, 5, 5 and 2%, with 3% above 400. By branch, counted from the lowest at each wavevector, the first 6 carry 17, 19, 16, 3, 4 and 4%, and the other 24 together 36%.", "These are the 8 modes with the largest shares of the heat on this mesh of 1,089 wavevectors, each with its number of equivalent wavevectors, its frequency, speed and lifetime, and their joint share: branch 3 at q = (0, 0, 1/3), ×2, 38 cm⁻¹, 5.7 km/s, 10 ps, 4.8%; branch 2 at q = (1/11, 0, 0), ×6, 29 cm⁻¹, 4.4 km/s, 4.9 ps, 4.0%; branch 3 at q = (1/11, 0, 0), ×6, 54 cm⁻¹, 7.5 km/s, 1.5 ps, 3.5%; branch 2 at q = (1/11, 0, 1/3), ×6, 29 cm⁻¹, 3.1 km/s, 6.4 ps, 2.2%; branch 1 at q = (0, 1/11, 1/3), ×6, 33 cm⁻¹, 3.9 km/s, 3.6 ps, 2.0%; branch 1 at q = (1/11, 0, 0), ×6, 24 cm⁻¹, 3.4 km/s, 3.6 ps, 1.8%; branch 2 at q = (0, 1/11, 1/3), ×6, 45 cm⁻¹, 4.6 km/s, 2.1 ps, 1.6%; branch 2 at q = (0, 0, 1/3), ×2, 24 cm⁻¹, 3.6 km/s, 7.7 ps, 1.4%. The modes nearest Γ also stand for the longer waves that the mesh misses, so their shares, and those of the lowest frequencies, depend on the mesh. The four-phonon rates are sampled at random, so the lifetime and share of a mode that is scattered mostly that way can be far off.", "It would be 115% higher without four-phonon scattering, the same with one isotope of each element, and the same by relaxation times, which treat every collision as resisting the flow. The rise without four-phonon scattering is more than those collisions' share suggests, partly since it rests on modes with little other scattering, which are sampled coarsely. Tunnelling between modes gives 49% of it, or 0.77 W/(m K), which is left out of the shares of the heat above. Our own correction for the longest sound waves, which phono3py's mesh samples poorly, gives 5% of the conductivity. In grains of 100 nm, whose walls scatter every phonon, it is 1.51 W/(m K), or 97% as much. Of the heat in those grains, tunnelling aside, half is carried below 116 cm⁻¹ and nine tenths below 316, and the lowest three branches carry 49%. With the bulk crystal's tunnelling, the conductivity within such a grain is 1.60 W/(m K) along a, 1.60 along b and 1.33 along c. Tunnelling isn't calculated again for the mean values without four-phonon scattering, with one isotope of each element and in grains, but is held at 0.77 W/(m K).", "By the fitted force constants, the lowest optical mode at Γ is 99 cm⁻¹, with 79% of its kinetic energy on O and 19% on Ca; and the lowest mode of the waves that double the cell, at q = (0, 1/2, 1), is 43 cm⁻¹, moving the atoms mostly perpendicular to c, with 55% of its kinetic energy on Ca and 45% on O.", "At 600 K its phonons are strongly damped. Heat then also shifts their frequencies, which is left out, and can change the value by a third or more. The widths and the four-phonon share may be too high, and the conductivity too low, since the crystal has stiff bonds, with phonons up to 1556 cm⁻¹, and where such bonds swing, as in a molecular ion, this method can overstate four-phonon scattering.", "A separate calculation of its harmonic spectrum, by frozen waves, found no imaginary mode at its own wavevectors."]}, "run_times": {"this_property": ["Drawing of randomly displaced supercells: 1 s on 4 vCPUs (Intel Xeon).", "r²SCAN single point, 98 runs: from 8 s (30 atoms, 2×2×2 k-mesh) to 24 s (50 atoms, 6 k-points) on 4 vCPUs (AMD EPYC), summing to 25 min.", "r²SCAN single point, 2 runs (50 atoms, 12 k-points): 11 to 12 s each on 16 vCPUs (AMD EPYC).", "r²SCAN DFPT permittivity and Born charges with their ground state (10 atoms, 108 k-points, further k-points of its own for the field's response): 6 s on 16 vCPUs (AMD EPYC).", "phono3py and FourPhonon, phonon Boltzmann transport with three-phonon scattering and randomly sampled four-phonon processes, after a fit of force constants to given forces (10 atoms, 1,089 three-phonon q-points): 3.6 min on 16 vCPUs (AMD EPYC).", "Together these used 2.7 vCPU-hours."]}}